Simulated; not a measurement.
{"formula": "La6PtSb2", "space_group": "P-62m", "property": "orbital make-up of the electronic states", "method": {"name": "r²SCAN+rVV10, with Löwdin's projections of the states", "program": "our DFT code", "known_error": "In our tests on 61 crystals, our DFT code and VASP agreed within 0.05 eV on a centre and 1 point on a share nine times in ten, but another choice of orbitals often changes a share by 10 to 60% of itself, and typically moves a centre by 0.1 eV, or by 0.3 for an early metal's d and 0.7 for a metal's p."}, "notes": ["Our DFT code projects the states on free atoms' orbitals, made orthogonal by Löwdin's method, and our own script averages over energy, so counts and shares are approximate.", "A shell's centre is the mean energy of the middle 80% of its filled states, over all its element's atoms, and its marks are the means around their 10% and 90% points. Its count includes its share of the bonds, so a formally empty shell has one too.", "Energies are from the Fermi level, and states are counted down to −12 eV, or −17 for La 5d, Sb 5s and Sb 5p. A shell may have gaps between its marks, so its centre is a mean and needn't be a level. Weight in a distant band can pull a mark far out, and the centre too.", "Densities of states are of both spins, and are converged to about 5%, except beside narrow peaks and in dips. Those at the Fermi level are averaged over about 0.1 eV, so beside a steep edge they take in its tail.", "The rest of the states lies in shells that aren't named, such as most elements' outer s, or in no orbital, as between the atoms. Most metals' empty p shells aren't projected on, so their neighbours' counts and shares take in part of that weight.", "The d shell of La is wide enough to take in part of the neighbours' states, so its weight in the filled states and at the Fermi level can be too high.", "The f shell of La is empty in the free atom, so its count is mixed in from other states, and its weight in the filled states and at the Fermi level depends much on the projection.", "These states are calculated without spin–orbit coupling, which would split Pt 5d and Sb 5p.", "The remaining notes are on the crystal's structure and ground state.", "r²SCAN+rVV10 can give a metal moments that are too large, or that the real one lacks, and can choose the wrong order."], "caution": "The crystal's structure or ground state is in some doubt; see the notes after the results.", "values": {"filled_shells": {"La 5d": {"electrons_per_atom": 2.2, "centre_eV": -1.64, "lower_mark_eV": -4.7, "upper_mark_eV": -0.2}, "La 4f": {"electrons_per_atom": 0.1, "centre_eV": -1.44, "lower_mark_eV": -3.7, "upper_mark_eV": -0.2}, "Pt 5d": {"electrons_per_atom": 8.8, "centre_eV": -3.56, "lower_mark_eV": -3.9, "upper_mark_eV": -3.1}, "Sb 5s": {"electrons_per_atom": 1.5, "centre_eV": -9.22, "lower_mark_eV": -9.5, "upper_mark_eV": -8.6}, "Sb 5p": {"electrons_per_atom": 3.6, "centre_eV": -2.55, "lower_mark_eV": -3.4, "upper_mark_eV": -1.3}}, "states_at_the_fermi_level_per_eV_per_atom": 0.71, "mean_states_per_eV_per_atom_in_ranges_from_the_fermi_level": {"−1.5 to 0 eV": 0.77, "−0.3 to 0 eV": 0.97, "0 to 0.3 eV": 0.85, "0 to 1.5 eV": 1.14}, "shares_at_the_fermi_level_percent": {"La 5d": 75, "La 4f": 7, "Sb 5p": 4, "Pt 5d": 2, "the rest": 12}, "states_at_the_fermi_level_per_eV_per_atom_of_its_element": {"La 5d": 0.8, "La 4f": 0.08, "Pt 5d": 0.098, "Sb 5s": 0.014, "Sb 5p": 0.12}}, "structure": {"cell": {"a": 8.761, "c": 4.232}, "sites": [["La", "3f", 0.4118, 0, 0], ["La", "3g", 0.7559, 0, 0.5], ["Pt", "1a", 0, 0, 0], ["Sb", "2d", "1/3", "2/3", 0.5]], "relaxed_in": "r²SCAN+rVV10", "starting_structure": "a calculated one from the Alexandria database"}, "ground_state": {"method": "r²SCAN+rVV10", "program": "our DFT code", "energy_above_hull_meV_per_atom": 36, "magnetic_order": "ferrimagnetic"}, "notes_on_the_results": {"notes": ["Within 1.5 eV of the Fermi level the density of states, per eV and atom and averaged over about 0.1 eV, is highest (1.92) at the upper end of that range. Within 1.5 eV of the Fermi level it is lowest (0.22) at −1.30 eV.", "The remaining notes are on the crystal's structure and ground state.", "In its magnetic order, a distortion shifts atoms by up to 0.02 Å, which is averaged out in the structure that is given."]}, "run_times": {"this_property": ["Our DFT code, r²SCAN+rVV10 single point with density of states (9 atoms, 225 k-points, 1,296-point k-mesh for the density of states, spin-polarised): 2.7 min on 16 vCPUs (AMD EPYC)."]}}